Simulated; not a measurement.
{"formula": "TiNi2Ir", "space_group": "P4/mmm", "property": "electron–phonon coupling and superconductivity", "method": {"name": "An attempt at harmonic phonons and their coupling to the electrons by linear response in r²SCAN, without spin–orbit coupling, and then at the isotropic Eliashberg equations, with an assumed μ* of 0.13, the conventional value (arXiv:cond-mat/9604124), which we take at the phonons' root mean square energy", "program": "dft", "known_error": "In our tests on 39 superconductors it gave 0.3 to 5.5 times the measured transition temperature, and typically 1.3 times, on 20 its λ was typically 1.5 times the value inferred from experiment, and a few metals that hardly superconduct, or don't, got transitions of up to 12 K."}, "caution": "Some of these results are doubtful; see the notes after them.", "structure": {"cell": {"a": 3.64, "c": 3.766}, "sites": [["Ti", "1a", 0, 0, 0], ["Ni", "2e", 0, 0.5, 0.5], ["Ir", "1c", 0.5, 0.5, 0]], "relaxed_in": "r²SCAN", "starting_structure": "a calculated one from the Alexandria database"}, "values": {"electron_phonon_coupling_lambda": null, "superconducting_temperature_K": null}, "ground_state": {"method": "r²SCAN", "program": "dft", "energy_above_hull_meV_per_atom": 0, "magnetic_order": "ferromagnetic"}, "notes_on_the_results": {"notes": ["No value is given. The ground state has moments, which a run in PBEsol didn't keep, and this calculation is of the crystal without them.", "The run's numbers follow all the same. They may be far off.", "The DFT code relaxed the crystal again in r²SCAN, where its volume is 0.3% smaller. Linear response gave its harmonic phonons and their coupling to the electrons, on a mesh that stands for a supercell 13 Å wide. The electrons' smearing of 0.4 eV, with which the phonons were calculated, can hide a weak charge-density wave. For the sums over the Fermi surface, the phonons and their coupling were interpolated onto a much denser mesh.", "Coupling: λ = 0.33, with 1.18 states per eV per atom at r²SCAN's Fermi level. The density of states is averaged over much less than 0.1 eV, and a mean over that range differs from it. The phonons that couple have a logarithmic mean of 20.4 meV and a root mean square of 22.7 meV, so λ⟨ω²⟩ = 173 meV². That product goes inversely as the mass of the atoms that move, so it weighs light atoms most, and compares the strength of scattering only between crystals of like masses. The highest phonon is 37.8 meV.", "Phonons under 21.2 meV give half of λ. By wavevector, the 32% of the zone that couples most strongly gives half. The three lowest of the 12 branches give 32%. By the atoms that move, Ti gives 0.06, Ni gives 0.17 and Ir gives 0.10.", "Transition: the isotropic Eliashberg equations give none down to 0.1 K with an assumed repulsion of μ* = 0.13, and 0.27 K with 0.10. The anisotropic equations, which let the gap vary over the Fermi surface as it can in a clean crystal, and follow the density of states away from the Fermi level, give 0.18 K.", "The coupling makes the electrons 1 + λ = 1.33 times as heavy, and with that their heat capacity over the temperature is γ = 14.84 mJ/(mol K²) per formula unit. The bands alone give a plasma energy of E = 4.0 eV and a Fermi speed of v = 0.26 × 10⁶ m/s, in the mean over directions. With no isotropic transition, no gap, penetration depth or coherence length is given.", "With an eighth of the points on the mesh for the Fermi surface, λ comes out within 1%. The full mesh's density of states is within 3% of the converged one. The phonons' own mesh wasn't refined.", "The Fermi level lies on a narrow peak, where the density of states is 55% above its mean over about 0.2 eV either way. The smeared phonons don't feel that peak, and scattering would wash it out, so λ may be too high. Spin–orbit coupling is left out, which may matter with Ir.", "The remaining notes are on the crystal's structure and ground state.", "DFT often gives a metal weak moments that the real one lacks, so this one's may not be real."]}, "run_times": {"this_property": ["r²SCAN single point (4 atoms, 192 k-points): 5 s on 4 vCPUs (Intel Xeon).", "r²SCAN relaxation (4 atoms, 686 k-points, 5 steps): 6 s on 4 vCPUs (Intel Xeon).", "r²SCAN relaxation (4 atoms, 4,056 k-points, 3 steps): 23 s on 16 vCPUs (Intel Xeon).", "r²SCAN DFPT electron–phonon coupling with its ground state, Boltzmann resistivity and Eliashberg equations (4 atoms, 864 k-points, 32-point q-mesh, 10,976-point fine k- and q-mesh): 11 min on 60 vCPUs (Intel Xeon).", "Together these used 11 vCPU-hours."]}}